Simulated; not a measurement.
{"formula": "SrLaCuOsO6", "space_group": "P1", "property": "relaxed structure and formation energy", "method": {"name": "r²SCAN", "program": "dft", "known_error": "On oxides and halides in our tests, it missed measured formation enthalpies by 0.07 eV per atom and volumes by 1% on average. Its competing phases and elements may have used any of our builds. Put on one zero, their energies agreed within 0.13 meV per atom in nine of ten, but about one magnetic run in fifty ended in another state."}, "notes": ["A learned potential took the relaxation's first steps, and DFT finished it. No distortion of lower symmetry was looked for, except any that an order of spins or orbitals brings, so the crystal may be unstable against one.", "The values with spin–orbit coupling rest on a further run, with no atom moved and the spins started along c. All the others leave it out.", "The hull is built from a list of measured and predicted phases of these elements, in the same method. Most of those were relaxed by a learned potential and then loosely by DFT, which in a few left the potential's cell as it was.", "In our tests the cohesive energies of 22 transition metals missed by 0.4 eV per atom on average, and a compound carries its elements' errors in proportion.", "A label such as O1 counts that element's sites, in the structure's order.", "Our list of phases has no other structure of this formula, so none was compared.", "r²SCAN binds monovalent Cu in oxides too weakly against divalent Cu and the metal, by about 0.1 eV for each Cu atom in our test against measurement. So it makes Cu₂O unstable against CuO and Cu, though the real one is stable.", "Its gap is called direct or indirect in the zone of the magnetic cell, which is twice as large as the crystal's primitive cell and folds its bands.", "The magnetic orders were compared without spin–orbit coupling, which is strong on Os, and can change which is lowest.", "r²SCAN can choose the wrong magnetic order, or give one to a crystal that really has none."], "caution": "Some of these results are doubtful; see the notes after them.", "values": {"formation_energy_eV_per_atom": -2.188, "energy_above_hull_meV_per_atom": 16, "cohesive_energy_eV_per_atom": 5.67, "band_gap_eV": 0.62, "gap_is_direct": false, "least_direct_gap_eV": 0.74, "density_g_per_cm3": 7.7, "volume_Å3_per_atom": 12.42, "magnetic_order": "antiferromagnetic", "kind_of_order_is_decided_in_this_method": true, "net_moment_μB_per_formula_unit": 0.0, "formation_energy_with_spin_orbit_eV_per_atom": -2.19, "band_gap_with_spin_orbit_eV": 0.53, "dimensions_of_bonding": 3, "is_polar": true, "nearest_neighbours_Å": {"Os–O": 1.94, "Cu–O": 1.96, "La–O": 2.4, "Sr–O": 2.49}, "neighbours": {"Sr": "11 O at 2.49 to 3.14 Å [1 more O at 3.28 Å]", "La": "9 O at 2.40 to 3.03 Å [2 more O at 3.16 to 3.26 Å]", "Cu": "6 O (4 at 1.96 to 2.01 and 2 at 2.30 Å) [CuO₆ octahedron, uneven bonds, angles 84 to 96°]", "Os": "6 O at 1.94 to 1.98 Å [OsO₆ octahedron, angles 86 to 93°]", "O1": "1 Cu at 1.98 Å, 1 Os at 1.98 Å (Cu–O–Os 148°), 1 La at 2.40 Å and 2 Sr at 2.78 and 2.97 Å", "O2": "1 Os at 1.94 Å, 1 Cu at 2.01 Å (Os–O–Cu 156°), 1 Sr at 2.49 Å and 2 La at 2.85 and 2.87 Å", "O3": "1 Os at 1.97 Å, 1 Cu at 2.30 Å, 2 La at 2.43 and 3.03 Å and 2 Sr at 2.63 and 2.82 Å", "O4 and O5": "1 Os at 1.95 to 1.96 Å, 1 Cu at 1.96 to 1.97 Å (Os–O–Cu 153 to 159°), 1 La at 2.47 to 2.56 Å and 2 Sr (1 at 2.59 to 2.62 and 1 at 3.12 to 3.14 Å)", "O6": "1 Os at 1.96 Å, 1 Cu at 2.30 Å, 2 La at 2.53 and 2.90 Å and 2 Sr at 2.54 and 2.93 Å"}, "shortest_distances_of_other_pairs_Å": {"Sr–Cu": 3.36, "Sr–Os": 3.36, "La–Os": 3.38, "La–Cu": 3.4, "Cu–Os": 3.81, "Sr–La": 3.82}, "lowest_mixture_of_other_formulas": [{"formula": "La4Os2O11", "space_group": "P4_2/n", "share_of_atoms": 0.425, "formation_energy_eV_per_atom": -2.769, "structure_is_by_analogy": true}, {"formula": "Sr2OsO5", "space_group": "C2/m", "share_of_atoms": 0.4, "formation_energy_eV_per_atom": -2.281, "structure_is_from": "our own calculations"}, {"formula": "CuO", "space_group": "C2/c", "share_of_atoms": 0.15, "formation_energy_eV_per_atom": -0.771, "structure_is_from": "the Materials Project"}, {"formula": "Cu", "share_of_atoms": 0.025}], "energy_above_that_mixture_meV_per_atom": 16}, "structure": {"cell": {"a": 5.41, "b": 5.438, "c": 5.641, "alpha": 118.08, "beta": 117.85, "gamma": 90.01}, "sites": [["Sr", "1a", 0, 0, 0], ["La", "1a", 0.5119, 0.5096, 0.0255], ["Cu", "1a", 0.7586, 0.2492, 0.5117], ["Os", "1a", 0.2518, 0.7484, 0.5107], ["O", "1a", 0.0989, 0.0922, 0.6031], ["O", "1a", 0.4286, 0.4313, 0.4505], ["O", "1a", 0.5046, 0.9285, 0.9716], ["O", "1a", 0.5482, 0.9507, 0.5069], ["O", "1a", 0.9375, 0.5459, 0.4904], ["O", "1a", 0.9899, 0.5619, 0.0523]], "relaxed_in": "r²SCAN", "before_relaxation": {"source": "a calculated one from the Open Quantum Materials Database", "space_group": "I-4", "cell": {"a": 5.409, "c": 8.409}, "sites": [["Sr", "2a", 0, 0, 0], ["La", "2b", 0, 0, 0.5], ["Cu", "2c", 0, 0.5, 0.25], ["Os", "2d", 0, 0.5, 0.75], ["O", "4f", 0, 0.5, 0.5151], ["O", "8g", 0.1847, 0.1884, 0.7371]]}}, "notes_on_the_results": {"notes": ["The crystal's relaxation began in space group I-4 with 10 atoms in the primitive cell, and didn't keep that symmetry.", "Through its 11 O, Sr shares faces with 3 La, 3 Cu and 3 Os, edges with 3 La, 1 Cu and 1 Os, and corners with 10 Sr. Through its 9 O, La shares faces with 3 Sr, 1 Cu and 1 Os, edges with 3 Sr, 3 Cu and 3 Os, and corners with 6 La. Through its 6 O, Cu shares faces with 3 Sr and 1 La, edges with 1 Sr and 3 La, and corners with 6 Os. Through its 6 O, Os shares faces with 3 Sr and 1 La, edges with 1 Sr and 3 La, and corners with 6 Cu.", "The formation energy is relative to fcc Sr (ferromagnetic in r²SCAN, unlike the real metal; the moments lower that metal by about 8 meV per Sr atom), double hcp La, fcc Cu, hcp Os and O₂ molecules.", "The pattern of the opposed spins is in doubt, since the order that was lowest in rougher runs seems to lack a change of structure by which the ground state gained.", "Against the structure on which the magnetic orders were first compared, the lowest one's relaxation strains the crystal by up to 1.3% and shifts atoms by up to 0.38 Å.", "Without a U, the gap in r²SCAN of a compound with moments on an open d shell can be several times too narrow."]}, "run_times": {"relaxation_and_ground_state": ["The learned potential PET-MAD, first guess at the structure, which DFT may not use (10 atoms): 17 s on 4 vCPUs (AMD EPYC).", "r²SCAN single point, 8 runs: from 10 s (10 atoms, 5×5×5 k-mesh, light settings) to 29 s (10 atoms, 300 k-points, spin-polarised) on 4 vCPUs (Intel Xeon), summing to 2.4 min.", "r²SCAN single point, 9 runs (spin-polarised): from 11 s (20 atoms, 64 k-points, light settings) to 60 s (20 atoms, 256 k-points) on 16 vCPUs (Intel Xeon), summing to 3.8 min.", "r²SCAN relaxation (10 atoms, 300 k-points, spin-polarised, 7 steps): 1.7 min on 16 vCPUs (Intel Xeon).", "r²SCAN relaxation, 3 runs (20 atoms, spin-polarised): from 36 s (256 k-points, 5 steps) to 80 s (90 k-points, 7 steps) on 16 vCPUs, summing to 2.8 min.", "r²SCAN single point with band energies, 3 runs (20 atoms, spin-polarised): from 33 s (60 k-points, bands at 13 k-points) to 2.3 min (256 k-points, bands at 274 k-points) on 16 vCPUs (Intel Xeon), summing to 4.6 min.", "r²SCAN+SOC single point with band energies (20 atoms, 60 k-points, bands at 13 k-points): 66 s on 16 vCPUs (AMD EPYC).", "Together these used 3.9 vCPU-hours."]}}